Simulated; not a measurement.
{"formula": "CaIn2Cl6", "space_group": "C2/c", "property": "orbital make-up of the electronic states", "method": {"name": "r²SCAN+rVV10, with Löwdin's projections of the states", "program": "our DFT code", "known_error": "In our tests on 61 crystals, our DFT code and VASP agreed within 0.05 eV on a centre and 1 point on a share nine times in ten, but another choice of orbitals often changes a share by 10 to 60% of itself, and typically moves a centre by 0.1 eV, or by 0.3 for an early metal's d and 0.7 for a metal's p."}, "notes": ["Our DFT code projects the states on free atoms' orbitals, made orthogonal by Löwdin's method, and our own script averages over energy, so counts and shares are approximate.", "A shell's centre is the mean energy of the middle 80% of its filled states, over all its element's atoms, and its marks are the means around their 10% and 90% points. Its count includes its share of the bonds, so a formally empty shell has one too.", "Energies are from the valence-band top, and states are counted down to −17 eV. A shell may have gaps between its marks, so its centre is a mean and needn't be a level. Weight in a distant band can pull a mark far out, and the centre too.", "The shares of the highest filled and the lowest empty state are means over any states that are degenerate with them. Those within 0.3 eV can differ, since a flatter band nearby can outweigh that state.", "The rest of the states lies in shells that aren't named, such as most elements' outer s, or in no orbital, as between the atoms. Most metals' empty p shells aren't projected on, so their neighbours' counts and shares take in part of that weight.", "The empty d shell of Ca is projected on for the shares, and not for the counts.", "The d shell of Ca is wide enough to take in part of the neighbours' states, so its weight in the filled states can be too high.", "These states are calculated without spin–orbit coupling, which would split In 5p.", "The remaining notes are on the crystal's structure and ground state.", "The gap of a halide in r²SCAN+rVV10 is typically 25 to 35% too narrow, by our tests."], "values": {"filled_shells": {"In 5s": {"electrons_per_atom": 1.0, "centre_eV": -4.45, "lower_mark_eV": -11.0, "upper_mark_eV": -0.2}, "In 5p": {"electrons_per_atom": 1.4, "centre_eV": null, "lower_mark_eV": null, "upper_mark_eV": -0.3}, "Cl 3p": {"electrons_per_atom": 5.5, "centre_eV": -1.73, "lower_mark_eV": -3.3, "upper_mark_eV": -0.8}}, "shares_within_0.3_eV_of_the_valence_band_top_percent": {"Cl 3p": 59, "In 5p": 21, "In 5s": 16, "Ca 3d": 1, "the rest": 3}, "shares_within_0.3_eV_of_the_conduction_band_bottom_percent": {"In 5s": 59, "Cl 3p": 28, "In 5p": 4, "Ca 3d": 2, "the rest": 7}, "shares_of_the_highest_filled_state_percent": {"Cl 3p": 62, "In 5p": 21, "In 5s": 15, "the rest": 2}, "shares_of_the_lowest_empty_state_percent": {"In 5s": 59, "Cl 3p": 27, "In 5p": 3, "Ca 3d": 2, "the rest": 10}}, "structure": {"cell": {"a": 9.16, "b": 11.627, "c": 11.719, "beta": 111.48}, "sites": [["Ca", "4e", 0, 0.0855, 0.25], ["In", "8f", 0.1235, 0.4328, 0.2118], ["Cl", "8f", 0.1092, 0.0799, 0.6377], ["Cl", "8f", 0.1128, 0.2387, 0.1254], ["Cl", "8f", 0.196, 0.4384, 0.5767]], "relaxed_in": "r²SCAN+rVV10", "starting_structure": "a calculated one from the Alexandria database"}, "ground_state": {"method": "r²SCAN+rVV10", "program": "our DFT code", "energy_above_hull_meV_per_atom": 61, "magnetic_order": "none"}, "notes_on_the_results": {"notes": ["Part of In 5p lies far down, among the s bands, which pull its lower mark down to −14.5 eV, and can pull its centre too, which comes out at −4.64 eV, so neither is given as a value."]}, "run_times": {"this_property": ["Our DFT code, r²SCAN+rVV10 single point with density of states, 2 runs (18 atoms, 48 k-points, 320-point k-mesh for the density of states): 56 to 77 s each on 16 vCPUs (Intel Xeon).", "Of these, the runs added for the analysis of the shells (methods run: r²SCAN+rVV10) used 21 vCPU-minutes.", "Of these, the runs added for the analysis of the band edges (methods run: r²SCAN+rVV10) used 15 vCPU-minutes.", "A calculation may also rest on runs that weren't added for it."]}}